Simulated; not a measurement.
{"subject": "Diffusion of Li along the coincidence interface of Mo(110) with Ti-terminated TiN(111)", "series": ["Solutes and the host's own atoms diffusing along the coincidence interface of Mo(110) with Ti-terminated TiN(111), in which the moving element changes", "Diffusion of Li along interfaces of Mo (bcc), in which the liner or cap changes"], "method": "Plane-wave PAW r²SCAN, at a cutoff of 510 eV, with no spin–orbit coupling, zero-point energy, tunnelling or entropy. The periodic cell has 175 sites and one defect, 7.7 Å from its images. Its size is fixed, as are the atoms at its second interface, 13.5 Å away through the Mo and 9.6 Å on the other side. The perfect crystal's cell has 128 sites, and meshes that are about as dense. A learned potential proposed the defect's forms and the hops between them, some of several atoms at once, from 4.5 Å into the Mo, where heights are negative, to 1.0 Å beyond the interface. The guest wasn't tried on the sites of the TiN or inside that, where it may lie lower. An optimiser of ours then relaxed on r²SCAN's forces the forms that might be lowest, and the forms and saddles of the lowest routes, aiming at 0.03 eV/Å, on 4 k-points and with a Gaussian smearing of 0.25 eV. Those runs had no spin. It passed by those of the host's hops that the potential, corrected by the case's DFT results, put about 0.3 eV or more under their route's top. Hops in which atoms pass from site to site in a ring round the cell were left out. Each relaxed hop was traced from end to end, in steps that move no atom by more than about 1 Å, so a short one may have no points but its ends and its top. No frequencies were calculated. Each energy is a single point on 24 k-points, with a search for lower electronic states, extrapolated from a smearing of 0.15 eV. There the program solves a few k-points and interpolates to the rest, and the search's trials take a coarser mesh. The other methods are such single points on r²SCAN's deciding structures, on 24 k-points, scaled to their own volume of Mo: PBEsol (480 eV, lengths × 0.9932) and RPBE (480 eV, lengths × 1.008). Lengths, charges and moments are r²SCAN's. A route is a chain of hops that carries Li on without end, at least partly along the named direction, and its migration barrier is its highest point over that defect's lowest form. A guest and its vacancy or extra atom travel together, within about half the cell's width, so routes on which they part are left out. Each activation energy counts from the lowest state in its own cell, so where the interface binds the mover it can have a higher one than the crystal and still carry more. An activation energy adds the cost of forming that defect from the lowest state of Li in the same cell, with the host's atoms taken from or given to the perfect crystal.", "known_errors": "In random cases without a gap, a second search, twice as hard and on another potential, changed the easiest direction's value by 0.03 eV on average (2% of the mean value), and by over 0.1 eV in 4 of 32, and the other direction's by 0.02 eV on average (1% of the mean value), and by over 0.1 eV in 3 of 32. In tests, mostly of metals' grain boundaries, a new search in a cell of about twice the area changed the easiest direction's value by 0.15 eV on average (8% of the mean value), and by over 0.1 eV in 7 of 12, and the other direction's by 0.13 eV on average (6% of the mean value), and by over 0.1 eV in 3 of 11. One ordered boundary or interface at 0 K isn't a real one, which is more disordered and has many routes.", "lab_check": "This sort missed its lab check, of activation energies along wires' interfaces. Differences between liners or caps were off by 0.39 eV, or 128% of their measured size. Real liners and caps are often amorphous, and ours are crystals.", "clean_interface": {"method": "r²SCAN", "surface_cells_of_wire_and_partner": [14, 13], "angle_between_their_shortest_lattice_vectors_deg": 0.8, "wire_strain_percent": 0, "partner_principal_strains_percent": [0.2, -2.7], "wire_thickness_A": 13.5, "partner_thickness_A": 9.7, "wire_atoms_in_a_full_layer": 14, "wire_atoms_added_at_the_interface": 0, "wires_outer_layers": [{"atoms": 14, "spacing_from_the_partners_first_layer_A": 2.35}], "pairs_across_the_interface": {"Mo-N": {"shortest_A": 3.59}, "Mo-Ti": {"shortest_A": 2.71, "within_3.77_A": {"pairs_per_nm2": 51.9, "mean_A": 3.07}}}, "work_of_separation_J_m2": 5.09, "work_of_parting_one_layer_within_the_wire_J_m2": 6.05, "found_by": "learned potentials' searches over translations and the number of the wire's atoms, with the lowest forms relaxed in r²SCAN. The orientation and termination were chosen, and the interface was kept sharp."}, "in_the_perfect_crystal": [{"defect": "Li on a site", "searched": {"PET-MAD": {"starts": 5, "forms": 1}, "r²SCAN": {"forms": 1}}, "forms": [{"form": "A", "Li": {"neighbours_A": {"Mo": [2.74, 2.74, 2.75, 2.75, 2.75, 2.75, 2.75, 2.75, 3.11, 3.11, 3.11, 3.11, 3.11, 3.11]}, "next_atom_beyond_those_A": 4.45, "Voronoi_volume_A3": 15.7, "from_the_nearest_Mo_site_A": 0.0, "Bader_charge_e": 0.83}, "over_the_lowest_form_eV": {"r²SCAN": 0.0}}], "lowest_form_over_the_lowest_state_of_Li_here_eV": {"r²SCAN": 0.0, "PBEsol": 0.0, "RPBE": 0.0}}, {"defect": "Li in place of Mo, with one Mo vacancy", "searched": {"PET-MAD": {"starts": 25, "forms": 7, "paths": 17}, "r²SCAN": {"forms": 6, "paths": 2, "further_tops_looked_at": 4}}, "forms": [{"form": "A", "Li": {"neighbours_A": {"Mo": [2.73, 2.73, 2.73, 2.76, 2.76, 2.76, 2.84, 3.05, 3.06, 3.06, 3.17, 3.17, 3.17]}, "next_atom_beyond_those_A": 4.34, "Voronoi_volume_A3": 17.5, "from_the_nearest_Mo_site_A": 0.11, "Bader_charge_e": 0.83}, "emptiest_Mo_site_before_it_was_emptied": {"neighbours_A": {"Mo": [2.73, 2.73, 2.73, 2.73, 2.73, 2.73, 2.73, 2.73, 3.15, 3.15, 3.15, 3.15, 3.15, 3.15]}, "next_atom_beyond_those_A": 4.46, "Voronoi_volume_A3": 15.6}, "nearest_atom_to_that_site_now_A": 2.62, "Li_to_that_A": 2.62, "over_the_lowest_form_eV": {"r²SCAN": 0.0}}, {"form": "B", "Li": {"neighbours_A": {"Mo": [2.74, 2.74, 2.75, 2.75, 2.75, 2.75, 2.75, 2.76, 3.1, 3.11, 3.11, 3.11, 3.11, 3.11]}, "next_atom_beyond_those_A": 4.45, "Voronoi_volume_A3": 15.7, "from_the_nearest_Mo_site_A": 0.0, "Bader_charge_e": 0.83}, "emptiest_Mo_site_before_it_was_emptied": {"neighbours_A": {"Mo": [2.73, 2.73, 2.73, 2.73, 2.73, 2.73, 2.73, 2.73, 3.15, 3.15, 3.15, 3.15, 3.15, 3.15]}, "next_atom_beyond_those_A": 4.46, "Voronoi_volume_A3": 15.6}, "nearest_atom_to_that_site_now_A": 2.7, "Li_to_that_A": 5.22, "over_the_lowest_form_eV": {"r²SCAN": 0.02}}, {"form": "C", "Li": {"neighbours_A": {"Mo": [2.74, 2.74, 2.74, 2.75, 2.75, 2.75, 2.75, 2.75, 3.11, 3.11, 3.11, 3.11, 3.11, 3.11]}, "next_atom_beyond_those_A": 4.45, "Voronoi_volume_A3": 15.7, "from_the_nearest_Mo_site_A": 0.0, "Bader_charge_e": 0.83}, "emptiest_Mo_site_before_it_was_emptied": {"neighbours_A": {"Mo": [2.73, 2.73, 2.73, 2.73, 2.73, 2.73, 2.73, 2.73, 3.15, 3.15, 3.15, 3.15, 3.15, 3.15]}, "next_atom_beyond_those_A": 4.46, "Voronoi_volume_A3": 15.6}, "nearest_atom_to_that_site_now_A": 2.71, "Li_to_that_A": 7.05, "over_the_lowest_form_eV": {"r²SCAN": 0.05}}, {"form": "D", "Li": {"neighbours_A": {"Mo": [2.75, 2.75, 2.75, 2.75, 2.75, 2.75, 2.75, 2.75, 3.1, 3.1, 3.11, 3.11, 3.11, 3.11]}, "next_atom_beyond_those_A": 4.45, "Voronoi_volume_A3": 15.7, "from_the_nearest_Mo_site_A": 0.0, "Bader_charge_e": 0.83}, "emptiest_Mo_site_before_it_was_emptied": {"neighbours_A": {"Mo": [2.73, 2.73, 2.73, 2.73, 2.73, 2.73, 2.73, 2.73, 3.15, 3.15, 3.15, 3.15, 3.15, 3.15]}, "next_atom_beyond_those_A": 4.46, "Voronoi_volume_A3": 15.6}, "nearest_atom_to_that_site_now_A": 2.69, "Li_to_that_A": 4.45, "over_the_lowest_form_eV": {"r²SCAN": 0.09}}], "lowest_form_over_the_lowest_state_of_Li_here_eV": {"r²SCAN": 3.05, "PBEsol": 3.0, "RPBE": 2.78}, "main_hops": [{"hop": 1, "between_forms": ["A", "A"], "atoms_that_move_A": [["Li", 2.52]], "Li_at_the_top": {"neighbours_A": {"Mo": [2.66, 2.66, 2.66, 2.66, 2.66, 2.66]}, "next_atom_beyond_those_A": 3.38, "Voronoi_volume_A3": 19.3, "Bader_charge_e": 0.83}, "top_over_its_two_ends_eV": {"r²SCAN": [0.5, 0.5]}, "top_over_the_lowest_form_eV": {"r²SCAN": 0.5}}, {"hop": 2, "between_forms": ["A", "D"], "atoms_that_move_A": [["Mo", 2.67]], "Mo_at_the_top": {"neighbours_A": {"Mo": [2.64, 2.66, 2.66, 2.67, 2.68, 2.7]}, "next_atom_beyond_those_A": 3.28, "Voronoi_volume_A3": 19.2, "Bader_charge_e": 0.09}, "top_over_its_two_ends_eV": {"r²SCAN": [1.35, 1.25]}, "top_over_the_lowest_form_eV": {"r²SCAN": 1.35}}], "lowest_route_in_any_direction": {"hops_in_a_repeat": 7, "repeat_A": 2.74, "highest_hop": 2, "migration_barrier_eV": {"r²SCAN": 1.35, "PBEsol": 1.26, "RPBE": 1.19}}}, {"defect": "Li as an interstitial, or on a site beside an interstitial Mo atom", "searched": {"PET-MAD": {"starts": 59, "forms": 6, "paths": 414}, "r²SCAN": {"forms": 2, "paths": 2, "further_tops_looked_at": 43}}, "forms": [{"form": "A", "Li": {"neighbours_A": {"Mo": [2.03, 2.03, 2.31, 2.31, 2.32, 2.32]}, "next_atom_beyond_those_A": 3.51, "Voronoi_volume_A3": 10.8, "from_the_nearest_Mo_site_A": 1.57, "Bader_charge_e": 0.73}, "over_the_lowest_form_eV": {"r²SCAN": 0.0}}, {"form": "B", "Li": {"neighbours_A": {"Mo": [1.94, 1.94]}, "next_atom_beyond_those_A": 2.6, "Voronoi_volume_A3": 11.6, "from_the_nearest_Mo_site_A": 1.36, "Bader_charge_e": 0.74}, "over_the_lowest_form_eV": {"r²SCAN": 0.06}}], "lowest_form_over_the_lowest_state_of_Li_here_eV": {"r²SCAN": 4.47, "PBEsol": 4.53, "RPBE": 4.44}, "main_hops": [{"hop": 1, "between_forms": ["A", "A"], "atoms_that_move_A": [["Li", 2.73]], "Li_at_the_top": {"neighbours_A": {"Mo": [1.97, 2.01, 2.25, 2.38, 2.44]}, "next_atom_beyond_those_A": 2.89, "Voronoi_volume_A3": 11.5, "Bader_charge_e": 0.74}, "top_over_its_two_ends_eV": {"r²SCAN": [0.15, 0.15]}, "top_over_the_lowest_form_eV": {"r²SCAN": 0.15}}], "lowest_route_in_any_direction": {"hops_in_a_repeat": 1, "repeat_A": 2.74, "highest_hop": 1, "migration_barrier_eV": {"r²SCAN": 0.15, "PBEsol": 0.17, "RPBE": 0.14}}}], "at_the_interface": [{"defect": "Li on a site", "searched": {"PET-MAD": {"starts": 44, "forms": 28}, "r²SCAN": {"forms": 15}}, "forms": [{"form": "A", "Li": {"height_A": -3.42, "neighbours_A": {"Mo": [2.73, 2.74, 2.74, 2.74, 2.74, 2.75, 2.75, 2.79, 3.08, 3.08, 3.09, 3.1, 3.13, 3.13]}, "next_atom_beyond_those_A": 4.43, "Voronoi_volume_A3": 15.7, "from_the_nearest_Mo_site_A": 0.01, "Bader_charge_e": 0.82}, "over_the_lowest_form_eV": {"r²SCAN": 0.0}}, {"form": "B", "Li": {"height_A": -3.41, "neighbours_A": {"Mo": [2.73, 2.74, 2.74, 2.74, 2.74, 2.75, 2.76, 2.78, 3.08, 3.09, 3.09, 3.1, 3.12, 3.14]}, "next_atom_beyond_those_A": 4.43, "Voronoi_volume_A3": 15.7, "from_the_nearest_Mo_site_A": 0.02, "Bader_charge_e": 0.82}, "over_the_lowest_form_eV": {"r²SCAN": 0.02}}, {"form": "C", "Li": {"height_A": -3.41, "neighbours_A": {"Mo": [2.73, 2.74, 2.74, 2.74, 2.75, 2.75, 2.76, 2.78, 3.07, 3.08, 3.09, 3.1, 3.11, 3.14]}, "next_atom_beyond_those_A": 4.42, "Voronoi_volume_A3": 15.7, "from_the_nearest_Mo_site_A": 0.02, "Bader_charge_e": 0.82}, "over_the_lowest_form_eV": {"r²SCAN": 0.02}}], "lowest_form_over_the_lowest_state_of_Li_here_eV": {"r²SCAN": 0.0, "PBEsol": 0.0, "RPBE": 0.0}}, {"defect": "Li in place of Mo, with one Mo vacancy", "searched": {"PET-MAD": {"starts": 312, "forms": 292, "paths": 709}, "r²SCAN": {"forms": 59, "paths": 47, "further_tops_looked_at": 50}}, "forms": [{"form": "A", "Li": {"height_A": -1.21, "neighbours_A": {"Mo": [2.71, 2.75, 2.76, 2.78, 2.86, 3.0, 3.16, 3.17, 3.2], "Ti": [2.82, 2.82]}, "next_atom_beyond_those_A": 3.46, "Voronoi_volume_A3": 18.3, "from_the_nearest_Mo_site_A": 0.1, "Bader_charge_e": 0.83}, "emptiest_Mo_site_before_it_was_emptied": {"height_A": -1.2, "neighbours_A": {"Mo": [2.66, 2.69, 2.71, 2.71, 2.73, 2.75, 3.13, 3.14, 3.15, 3.22], "Ti": [2.72, 3.0, 3.15]}, "next_atom_beyond_those_A": 3.6, "Voronoi_volume_A3": 16.1}, "nearest_atom_to_that_site_now_A": 2.62, "Li_to_that_A": 2.67, "over_the_lowest_form_eV": {"r²SCAN": 0.0}}, {"form": "B", "Li": {"height_A": -3.41, "neighbours_A": {"Mo": [2.72, 2.73, 2.74, 2.75, 2.75, 2.77, 2.85, 3.02, 3.03, 3.05, 3.1, 3.16, 3.18]}, "next_atom_beyond_those_A": 4.33, "Voronoi_volume_A3": 17.3, "from_the_nearest_Mo_site_A": 0.18, "Bader_charge_e": 0.83}, "emptiest_Mo_site_before_it_was_emptied": {"height_A": -3.39, "neighbours_A": {"Mo": [2.66, 2.72, 2.72, 2.73, 2.73, 2.73, 2.74, 2.76, 3.12, 3.14, 3.14, 3.14, 3.15, 3.15]}, "next_atom_beyond_those_A": 4.38, "Voronoi_volume_A3": 15.5}, "nearest_atom_to_that_site_now_A": 2.56, "Li_to_that_A": 2.56, "over_the_lowest_form_eV": {"r²SCAN": 0.6}}, {"form": "C", "Li": {"height_A": -3.41, "neighbours_A": {"Mo": [2.71, 2.71, 2.74, 2.75, 2.75, 2.75, 2.85, 2.98, 3.06, 3.06, 3.14, 3.15, 3.18]}, "next_atom_beyond_those_A": 4.32, "Voronoi_volume_A3": 17.3, "from_the_nearest_Mo_site_A": 0.03, "Bader_charge_e": 0.83}, "emptiest_Mo_site_before_it_was_emptied": {"height_A": -3.4, "neighbours_A": {"Mo": [2.68, 2.71, 2.73, 2.73, 2.73, 2.73, 2.73, 2.76, 3.12, 3.13, 3.14, 3.14, 3.15, 3.16]}, "next_atom_beyond_those_A": 4.39, "Voronoi_volume_A3": 15.6}, "nearest_atom_to_that_site_now_A": 2.66, "Li_to_that_A": 2.71, "over_the_lowest_form_eV": {"r²SCAN": 0.63}}, {"form": "D", "Li": {"height_A": -3.45, "neighbours_A": {"Mo": [2.67, 2.7, 2.71, 2.72, 2.74, 2.76, 2.77, 2.78, 3.05, 3.05, 3.08, 3.1, 3.13]}, "next_atom_beyond_those_A": 4.38, "Voronoi_volume_A3": 15.7, "from_the_nearest_Mo_site_A": 0.06, "Bader_charge_e": 0.82}, "emptiest_Mo_site_before_it_was_emptied": {"height_A": -1.21, "neighbours_A": {"Mo": [2.68, 2.68, 2.69, 2.71, 2.74, 2.75, 3.12, 3.14, 3.19, 3.22], "Ti": [2.73, 3.05, 3.12]}, "next_atom_beyond_those_A": 3.61, "Voronoi_volume_A3": 16.2}, "nearest_atom_to_that_site_now_A": 2.6, "Li_to_that_A": 3.16, "over_the_lowest_form_eV": {"r²SCAN": 0.76}}], "lowest_form_over_the_lowest_state_of_Li_here_eV": {"r²SCAN": 2.46, "PBEsol": 2.47, "RPBE": 2.22}, "main_hops": [{"hop": 1, "between_forms": ["B", "C"], "atoms_that_move_A": [["Li", 2.53]], "Li_at_the_top": {"height_A": -3.4, "neighbours_A": {"Mo": [2.62, 2.64, 2.64, 2.65, 2.65, 2.66]}, "next_atom_beyond_those_A": 3.35, "Voronoi_volume_A3": 19.1, "Bader_charge_e": 0.83}, "top_over_its_two_ends_eV": {"r²SCAN": [0.51, 0.49]}, "top_over_the_lowest_form_eV": {"r²SCAN": 1.12}}, {"hop": 2, "between_forms": ["one that isn't listed", "one that isn't listed"], "atoms_that_move_A": [["Mo", 2.65]], "Mo_at_the_top": {"height_A": -1.96, "neighbours_A": {"Mo": [2.58, 2.6, 2.69, 2.69, 2.77, 2.84, 3.04, 3.16], "Ti": [3.19]}, "next_atom_beyond_those_A": 3.49, "Voronoi_volume_A3": 19.1, "Bader_charge_e": -0.06}, "top_over_the_lowest_form_eV": {"r²SCAN": 1.44}}, {"hop": 3, "between_forms": ["D", "C"], "atoms_that_move_A": [["Mo", 2.71]], "Mo_at_the_top": {"height_A": -2.11, "neighbours_A": {"Mo": [2.55, 2.63, 2.67, 2.73, 2.79, 3.03], "Li": [2.67]}, "next_atom_beyond_those_A": 3.32, "Voronoi_volume_A3": 19.2, "Bader_charge_e": -0.06}, "top_over_its_two_ends_eV": {"r²SCAN": [0.72, 0.85]}, "top_over_the_lowest_form_eV": {"r²SCAN": 1.47}}], "lowest_route_along_[-111]": {"hops_in_a_repeat": 35, "repeat_A": {"[-111]": 7.28, "[1-12]": 2.57}, "highest_hop": 3, "migration_barrier_eV": {"r²SCAN": 1.47, "PBEsol": 1.38, "RPBE": 1.34}}, "lowest_route_along_[1-12]": {"hops_in_a_repeat": 35, "repeat_A": {"[-111]": 7.28, "[1-12]": 2.57}, "highest_hop": 3, "migration_barrier_eV": {"r²SCAN": 1.47, "PBEsol": 1.38, "RPBE": 1.34}}}, {"defect": "Li as an interstitial, or on a site beside an interstitial Mo atom", "searched": {"PET-MAD": {"starts": 314, "forms": 47, "paths": 167}, "r²SCAN": {"forms": 11, "paths": 9, "further_tops_looked_at": 9}}, "forms": [{"form": "A", "Li": {"height_A": 0.14, "neighbours_A": {"Ti": [2.07, 2.09, 2.51], "N": [2.16], "Mo": [2.19, 2.35, 2.53, 2.69]}, "next_atom_beyond_those_A": 3.02, "Voronoi_volume_A3": 10.6, "from_the_nearest_Mo_site_A": 1.92, "Bader_charge_e": 0.75}, "over_the_lowest_form_eV": {"r²SCAN": 0.0}}, {"form": "B", "Li": {"height_A": 0.15, "neighbours_A": {"Ti": [2.06, 2.09, 2.48], "N": [2.14], "Mo": [2.2, 2.34, 2.48]}, "next_atom_beyond_those_A": 2.77, "Voronoi_volume_A3": 10.5, "from_the_nearest_Mo_site_A": 2.0, "Bader_charge_e": 0.75}, "over_the_lowest_form_eV": {"r²SCAN": 0.03}}, {"form": "C", "Li": {"height_A": 0.13, "neighbours_A": {"Ti": [2.05, 2.12, 2.53], "Mo": [2.17, 2.37, 2.58, 2.63], "N": [2.18]}, "next_atom_beyond_those_A": 3.0, "Voronoi_volume_A3": 10.6, "from_the_nearest_Mo_site_A": 1.85, "Bader_charge_e": 0.75}, "over_the_lowest_form_eV": {"r²SCAN": 0.08}}], "lowest_form_over_the_lowest_state_of_Li_here_eV": {"r²SCAN": 1.88, "PBEsol": 1.93, "RPBE": 2.0}, "main_hops": [{"hop": 1, "between_forms": ["one that isn't listed", "one that isn't listed"], "atoms_that_move_A": [["Li", 3.02]], "Li_at_the_top": {"height_A": 0.35, "neighbours_A": {"Ti": [1.95, 2.11], "N": [1.95], "Mo": [2.08]}, "next_atom_beyond_those_A": 2.36, "Voronoi_volume_A3": 10.7, "Bader_charge_e": 0.75}, "top_over_the_lowest_form_eV": {"r²SCAN": 1.52}}, {"hop": 2, "between_forms": ["C", "one that isn't listed"], "atoms_that_move_A": [["Li", 3.01]], "Li_at_the_top": {"height_A": 0.43, "neighbours_A": {"N": [1.92], "Ti": [1.96, 2.06], "Mo": [2.07]}, "next_atom_beyond_those_A": 2.44, "Voronoi_volume_A3": 10.9, "Bader_charge_e": 0.75}, "top_over_the_lowest_form_eV": {"r²SCAN": 1.57}}, {"hop": 3, "between_forms": ["A", "B"], "atoms_that_move_A": [["Li", 2.88]], "Li_at_the_top": {"height_A": -1.57, "neighbours_A": {"Mo": [2.04, 2.06]}, "next_atom_beyond_those_A": 2.37, "Voronoi_volume_A3": 12.5, "Bader_charge_e": 0.75}, "top_over_its_two_ends_eV": {"r²SCAN": [1.61, 1.58]}, "top_over_the_lowest_form_eV": {"r²SCAN": 1.61}}], "lowest_route_along_[-111]": {"hops_in_a_repeat": 6, "repeat_A": {"[-111]": 7.28, "[1-12]": 2.57}, "highest_hop": 3, "migration_barrier_eV": {"r²SCAN": 1.61, "PBEsol": 1.63, "RPBE": 1.52}}, "lowest_route_along_[1-12]": {"hops_in_a_repeat": 6, "repeat_A": {"[-111]": 7.28, "[1-12]": 2.57}, "highest_hop": 3, "migration_barrier_eV": {"r²SCAN": 1.61, "PBEsol": 1.63, "RPBE": 1.52}}}], "result": {"in the perfect crystal": {"carried_in_r²SCAN_by": "Li in place of Mo, with one Mo vacancy", "activation_energy_eV": {"r²SCAN": 4.4, "PBEsol": 4.26, "RPBE": 3.97}}, "along [-111]": {"carried_in_r²SCAN_by": "Li as an interstitial, or on a site beside an interstitial Mo atom", "activation_energy_eV": {"r²SCAN": 3.48, "PBEsol": 3.56, "RPBE": 3.52}}, "along [1-12]": {"carried_in_r²SCAN_by": "Li as an interstitial, or on a site beside an interstitial Mo atom", "activation_energy_eV": {"r²SCAN": 3.48, "PBEsol": 3.56, "RPBE": 3.52}}, "segregation_energy_eV_negative_if_bound": {"r²SCAN": 0.16, "PBEsol": 0.19, "RPBE": 0.18}, "easiest_top_over_the_lowest_state_in_the_perfect_crystal_eV": {"r²SCAN": 3.65, "PBEsol": 3.75, "RPBE": 3.7}, "easiest_direction_less_the_perfect_crystal_eV": {"r²SCAN": -0.92, "PBEsol": -0.7, "RPBE": -0.45}, "agreement": "The methods agree on the sign. In r²SCAN, PBEsol and RPBE the activation energy is lower along the interface. They span 0.47 eV, or 51% of the largest.", "with_the_segregation_energy_counted": {"about": "That difference plus the segregation energy is the change in the activation energy of the flux of Li, while it's dilute and in equilibrium with the perfect crystal. A strongly bound one soon fills its sites, and then gains less.", "easiest_direction_less_the_perfect_crystal_eV": {"r²SCAN": -0.75, "PBEsol": -0.51, "RPBE": -0.27}, "agreement": "The methods agree on the sign. In r²SCAN, PBEsol and RPBE that flux has a lower activation energy along the interface. They span 0.48 eV, or 64% of the largest."}, "log10_rates": {"about": "The common logarithm of (kT/h) exp(−E/kT), per second, with that activation energy as E. The prefactor is assumed, and entropies and correlation are left out, so it may be off by a few powers of ten.", "at_100_C": {"easiest direction": {"r²SCAN": -34.1, "PBEsol": -35.2, "RPBE": -34.7, "spread": 1.1}, "perfect crystal": {"r²SCAN": -46.5, "PBEsol": -44.6, "RPBE": -40.7, "spread": 5.8}}, "at_400_C": {"easiest direction": {"r²SCAN": -12.9, "PBEsol": -13.5, "RPBE": -13.2, "spread": 0.6}, "perfect crystal": {"r²SCAN": -19.8, "PBEsol": -18.7, "RPBE": -16.6, "spread": 3.2}}}}, "structures": {"of": "Li as an interstitial, or on a site beside an interstitial Mo atom, at the interface, relaxed in r²SCAN", "cell_A": [[7.2762, 2.5725, 0.0], [-1.819, 12.8626, 0.0], [1.4082, 1.3979, 23.1221]], "interface_at_z_A": 11.56, "symbols": "N N N N N N N N N N N N N Ti Ti Ti Ti Ti Ti Ti Ti Ti Ti Ti Ti Ti Mo Mo Mo Mo Mo Mo Mo Mo Mo Mo Mo Mo Mo Mo Ti Ti Ti Ti Ti Ti Ti Ti Ti Ti Ti Ti Ti N N N N N N N N N N N N N Ti Ti Ti Ti Ti Ti Ti Ti Ti Ti Ti Ti Ti N N N N N N N N N N N N N Ti Ti Ti Ti Ti Ti Ti Ti Ti Ti Ti Ti Ti Mo Mo Mo Mo Mo Mo Mo Mo Mo Mo Mo Mo Mo Mo Mo Mo Mo Mo Mo Mo Mo Mo Mo Mo Mo Mo Mo Mo Mo Mo Mo Mo Mo Mo Mo Mo Mo Mo Mo Mo Mo Mo Mo Mo Mo Mo Mo Mo Mo Mo Mo Mo Mo Mo Mo Mo Mo Mo Mo Mo Mo Mo Mo Mo Mo Mo Mo Mo Mo Mo Li", "lowest_form_A": [[0.02, 13.75, 18.85], [1.5, 11.16, 18.86], [6.19, 3.46, 18.85], [5.85, 13.73, 18.86], [7.36, 11.15, 18.87], [1.68, 6.02, 18.86], [2.94, 13.74, 18.85], [4.42, 11.15, 18.86], [5.99, 8.58, 18.86], [7.6, 6.03, 18.85], [3.03, 8.58, 18.87], [4.64, 6.02, 18.85], [3.26, 3.46, 18.85], [1.85, 2.61, 20.04], [1.47, 12.88, 20.05], [6.18, 5.19, 20.03], [5.85, 15.46, 20.05], [-0.0, 10.3, 20.05], [1.55, 7.74, 20.03], [4.77, 2.6, 20.05], [4.37, 12.88, 20.05], [5.86, 10.31, 20.04], [7.5, 7.76, 20.02], [2.92, 10.3, 20.05], [4.52, 7.74, 20.02], [3.21, 5.19, 20.02], [-0.44, 14.19, 22.39], [3.23, 3.9, 22.43], [2.43, 6.52, 22.39], [1.53, 9.12, 22.4], [0.56, 11.66, 22.37], [5.93, 3.9, 22.41], [5.13, 6.5, 22.4], [4.26, 9.12, 22.4], [3.32, 11.68, 22.38], [2.31, 14.2, 22.38], [7.82, 6.48, 22.42], [6.98, 9.1, 22.39], [6.07, 11.69, 22.39], [5.07, 14.22, 22.37], [4.35, 12.86, 12.73], [6.22, 10.36, 12.87], [1.4, 12.89, 12.73], [2.82, 10.36, 12.83], [4.71, 7.74, 12.73], [6.19, 5.17, 12.73], [0.02, 10.33, 12.76], [1.76, 7.74, 12.75], [3.29, 5.17, 12.72], [4.7, 2.59, 12.73], [0.38, 5.17, 12.73], [1.81, 2.6, 12.73], [5.78, 15.46, 12.73], [2.93, 12.05, 13.95], [4.55, 9.52, 13.8], [-0.01, 12.04, 13.95], [1.54, 9.44, 13.98], [3.21, 6.9, 13.91], [4.7, 4.32, 13.92], [5.89, 12.05, 13.96], [0.3, 6.87, 13.96], [1.79, 4.32, 13.92], [3.26, 1.74, 13.94], [6.14, 6.9, 13.91], [7.61, 4.32, 13.93], [4.35, 14.59, 13.93], [2.91, 13.74, 15.13], [4.46, 11.16, 15.13], [-0.02, 13.75, 15.13], [1.5, 11.18, 15.16], [3.12, 8.62, 15.13], [4.65, 6.04, 15.13], [5.84, 13.74, 15.14], [0.16, 8.61, 15.19], [1.72, 6.04, 15.14], [3.23, 3.46, 15.13], [6.04, 8.62, 15.14], [7.58, 6.04, 15.13], [6.15, 3.46, 15.13], [1.47, 12.89, 16.4], [3.01, 10.31, 16.4], [5.82, 15.46, 16.4], [0.06, 10.32, 16.42], [1.65, 7.74, 16.4], [3.21, 5.17, 16.39], [4.4, 12.88, 16.4], [5.95, 10.31, 16.4], [7.54, 7.74, 16.39], [1.79, 2.6, 16.39], [4.59, 7.74, 16.38], [6.14, 5.17, 16.39], [4.72, 2.6, 16.39], [1.47, 14.6, 17.66], [2.98, 12.02, 17.65], [7.63, 4.32, 17.66], [0.05, 12.02, 17.66], [1.57, 9.44, 17.65], [3.13, 6.88, 17.64], [4.4, 14.6, 17.66], [5.9, 12.01, 17.66], [7.45, 9.44, 17.65], [1.75, 4.31, 17.65], [4.5, 9.44, 17.65], [6.08, 6.88, 17.64], [4.7, 4.32, 17.66], [4.59, 14.1, 1.47], [0.95, 1.24, 1.49], [0.05, 3.82, 1.52], [6.44, 8.96, 1.49], [5.52, 11.54, 1.46], [1.86, 14.1, 1.48], [2.77, 3.82, 1.51], [1.89, 6.39, 1.5], [0.98, 8.97, 1.47], [0.05, 11.54, 1.46], [5.5, 3.81, 1.5], [4.61, 6.39, 1.52], [3.71, 8.97, 1.48], [2.78, 11.54, 1.46], [3.69, 12.82, 3.69], [5.5, 15.39, 3.7], [6.42, 5.1, 3.72], [5.51, 7.67, 3.71], [4.6, 10.25, 3.69], [0.96, 12.82, 3.7], [1.87, 2.52, 3.72], [0.96, 5.1, 3.72], [0.05, 7.68, 3.69], [-0.86, 10.25, 3.69], [4.59, 2.53, 3.71], [3.69, 5.1, 3.72], [2.78, 7.68, 3.7], [1.87, 10.25, 3.69], [2.78, 11.54, 5.92], [4.6, 14.11, 5.93], [5.51, 3.81, 5.95], [4.59, 6.38, 5.94], [3.68, 8.96, 5.92], [0.05, 11.54, 5.92], [0.96, 1.24, 5.95], [0.05, 3.8, 5.94], [6.41, 8.95, 5.93], [5.5, 11.53, 5.92], [1.87, 14.11, 5.94], [2.78, 3.81, 5.95], [1.86, 6.37, 5.92], [0.95, 8.96, 5.91], [1.86, 10.26, 8.1], [3.7, 12.83, 8.14], [4.61, 2.52, 8.18], [3.67, 5.08, 8.18], [2.74, 7.64, 8.12], [-0.84, 10.26, 8.13], [5.52, 15.4, 8.17], [6.41, 5.09, 8.18], [5.48, 7.65, 8.14], [4.59, 10.24, 8.11], [0.97, 12.83, 8.16], [1.87, 2.52, 8.19], [0.94, 5.08, 8.17], [0.03, 7.66, 8.12], [0.89, 8.95, 10.38], [1.96, 14.14, 10.4], [2.76, 3.8, 10.41], [1.77, 6.32, 10.38], [5.56, 11.61, 10.29], [4.7, 14.16, 10.38], [5.53, 3.82, 10.41], [4.52, 6.33, 10.38], [3.5, 8.8, 10.22], [0.15, 11.59, 10.36], [1.02, 1.26, 10.41], [7.27, 6.36, 10.4], [6.38, 8.91, 10.36], [2.82, 11.57, 10.33], [4.54, 10.03, 11.71]], "top_of_the_easiest_route_A": [[0.02, 13.75, 18.85], [1.5, 11.16, 18.86], [6.19, 3.46, 18.85], [5.85, 13.73, 18.86], [7.36, 11.15, 18.87], [1.68, 6.02, 18.86], [2.94, 13.74, 18.85], [4.42, 11.15, 18.86], [5.99, 8.58, 18.86], [7.6, 6.03, 18.85], [3.03, 8.58, 18.87], [4.64, 6.02, 18.85], [3.26, 3.46, 18.85], [1.85, 2.61, 20.04], [1.47, 12.88, 20.05], [6.18, 5.19, 20.03], [5.85, 15.46, 20.05], [-0.0, 10.3, 20.05], [1.55, 7.74, 20.03], [4.77, 2.6, 20.05], [4.37, 12.88, 20.05], [5.86, 10.31, 20.04], [7.5, 7.76, 20.02], [2.92, 10.3, 20.05], [4.52, 7.74, 20.02], [3.21, 5.19, 20.02], [-0.44, 14.19, 22.39], [3.23, 3.9, 22.43], [2.43, 6.52, 22.39], [1.53, 9.12, 22.4], [0.56, 11.66, 22.37], [5.93, 3.9, 22.41], [5.13, 6.5, 22.4], [4.26, 9.12, 22.4], [3.32, 11.68, 22.38], [2.31, 14.2, 22.38], [7.82, 6.48, 22.42], [6.98, 9.1, 22.39], [6.07, 11.69, 22.39], [5.07, 14.22, 22.37], [4.36, 12.88, 12.79], [6.01, 10.31, 12.74], [1.43, 12.88, 12.74], [3.02, 10.3, 12.77], [4.63, 7.76, 12.8], [6.17, 5.2, 12.74], [0.06, 10.29, 12.79], [1.7, 7.74, 12.76], [3.26, 5.18, 12.75], [4.71, 2.61, 12.73], [0.35, 5.17, 12.8], [1.82, 2.6, 12.74], [5.8, 15.46, 12.75], [2.94, 12.02, 13.95], [4.54, 9.47, 13.93], [0.02, 12.02, 13.94], [1.58, 9.46, 13.94], [3.17, 6.9, 13.94], [4.7, 4.32, 13.93], [5.9, 12.02, 13.95], [0.22, 6.9, 13.93], [1.79, 4.31, 13.95], [3.26, 1.74, 13.94], [6.11, 6.9, 13.94], [7.61, 4.32, 13.93], [4.36, 14.61, 13.95], [2.92, 13.74, 15.14], [4.46, 11.17, 15.14], [-0.02, 13.74, 15.13], [1.52, 11.17, 15.14], [3.08, 8.61, 15.15], [4.64, 6.04, 15.15], [5.85, 13.74, 15.14], [0.13, 8.6, 15.15], [1.7, 6.05, 15.15], [3.23, 3.46, 15.14], [6.03, 8.61, 15.15], [7.57, 6.03, 15.15], [6.15, 3.45, 15.13], [1.48, 12.88, 16.4], [3.01, 10.31, 16.41], [5.83, 15.46, 16.4], [0.07, 10.31, 16.41], [1.63, 7.74, 16.4], [3.2, 5.17, 16.4], [4.41, 12.88, 16.4], [5.96, 10.31, 16.4], [7.53, 7.74, 16.39], [1.79, 2.6, 16.39], [4.58, 7.74, 16.4], [6.14, 5.17, 16.39], [4.72, 2.6, 16.4], [1.47, 14.6, 17.66], [2.97, 12.02, 17.66], [7.63, 4.32, 17.66], [0.05, 12.02, 17.66], [1.56, 9.44, 17.65], [3.12, 6.87, 17.65], [4.4, 14.6, 17.66], [5.9, 12.01, 17.66], [7.45, 9.44, 17.65], [1.75, 4.31, 17.65], [4.5, 9.44, 17.65], [6.08, 6.88, 17.65], [4.7, 4.31, 17.66], [4.6, 14.11, 1.46], [0.95, 1.24, 1.48], [0.06, 3.82, 1.51], [6.45, 8.97, 1.48], [5.52, 11.55, 1.46], [1.87, 14.11, 1.47], [2.78, 3.82, 1.5], [1.9, 6.4, 1.5], [0.98, 8.97, 1.46], [0.05, 11.54, 1.46], [5.5, 3.82, 1.49], [4.62, 6.4, 1.51], [3.72, 8.97, 1.47], [2.79, 11.55, 1.46], [3.7, 12.83, 3.68], [5.51, 15.4, 3.69], [6.43, 5.11, 3.71], [5.52, 7.68, 3.71], [4.61, 10.26, 3.69], [0.96, 12.83, 3.68], [1.88, 2.54, 3.71], [0.97, 5.11, 3.71], [0.06, 7.68, 3.69], [-0.85, 10.25, 3.68], [4.6, 2.54, 3.7], [3.7, 5.11, 3.71], [2.79, 7.68, 3.7], [1.88, 10.26, 3.68], [2.78, 11.55, 5.9], [4.61, 14.12, 5.92], [5.52, 3.83, 5.93], [4.61, 6.41, 5.93], [3.7, 8.97, 5.91], [0.06, 11.54, 5.91], [0.98, 1.25, 5.92], [0.06, 3.83, 5.93], [6.43, 8.97, 5.92], [5.51, 11.55, 5.9], [1.89, 14.12, 5.92], [2.79, 3.83, 5.94], [1.89, 6.4, 5.92], [0.98, 8.97, 5.91], [1.88, 10.26, 8.12], [3.7, 12.85, 8.12], [4.62, 2.55, 8.15], [3.68, 5.1, 8.15], [2.78, 7.68, 8.15], [-0.84, 10.28, 8.13], [5.54, 15.42, 8.12], [6.42, 5.08, 8.13], [5.49, 7.67, 8.16], [4.56, 10.26, 8.06], [1.0, 12.83, 8.13], [1.91, 2.52, 8.15], [0.97, 5.09, 8.17], [0.09, 7.7, 8.06], [0.96, 8.98, 10.39], [1.95, 14.16, 10.39], [2.83, 3.79, 10.4], [1.79, 6.33, 10.4], [5.41, 12.06, 10.48], [4.64, 14.28, 10.37], [5.54, 3.87, 10.39], [4.51, 6.32, 10.38], [3.59, 8.96, 10.39], [0.17, 11.61, 10.34], [1.08, 1.2, 10.4], [7.45, 6.16, 10.4], [6.46, 8.25, 10.57], [2.81, 11.59, 10.36], [5.99, 10.15, 9.99]]}, "run_times": ["search for forms and paths on the learned potential PET-MAD, 52 runs (127 to 176 atoms): 1 to 4,177 s each on 8 vCPUs (AMD EPYC 9755).", "search for forms and paths on the learned potential PET-MAD, 3 runs (174 to 176 atoms): 44 to 5,857 s each on 16 vCPUs (AMD EPYC 9755).", "force constants on the learned potential PET-MAD, from which DFT's optimiser starts, 38 runs (174 to 176 atoms): 49 to 420 s each on 8 vCPUs (AMD EPYC 9755).", "r²SCAN relaxations of forms, paths and saddles in the DFT code, 48 runs (174 to 176 atoms): 10 to 243 s each on one H100.", "r²SCAN single point, with a search for lower electronic states, in the DFT code, 38 runs (127 to 176 atoms): 35 to 88 s each on one H100.", "PBEsol stresses of the perfect crystal, for its lattice, in the DFT code (1 atoms): 5 s on 16 vCPUs (AMD EPYC).", "PBEsol single point, with a search for lower electronic states, in the DFT code, 28 runs (127 to 176 atoms): 27 to 45 s each on one H100.", "RPBE stresses of the perfect crystal, for its lattice, in the DFT code (1 atoms): 4 s on 16 vCPUs (AMD EPYC).", "RPBE single point, with a search for lower electronic states, in the DFT code, 28 runs (127 to 176 atoms): 19 to 40 s each on one H100.", "r²SCAN single point, with a search for lower electronic states, in the DFT code (175 atoms): 56 s on one H200.", "PBEsol single point, with a search for lower electronic states, in the DFT code (175 atoms): 27 s on one H200.", "RPBE single point, with a search for lower electronic states, in the DFT code (175 atoms): 27 s on one H200.", "r²SCAN relaxations of forms, paths and saddles in the DFT code, 37 runs (127 to 129 atoms): 346 to 4,755 s each on 8 vCPUs (AMD EPYC 9755).", "r²SCAN single point, with a search for lower electronic states, in the DFT code (128 atoms): 387 s on 16 vCPUs (AMD EPYC).", "PBEsol single point, with a search for lower electronic states, in the DFT code (128 atoms): 217 s on 16 vCPUs (AMD EPYC).", "RPBE single point, with a search for lower electronic states, in the DFT code (128 atoms): 160 s on 16 vCPUs (AMD EPYC)."]}